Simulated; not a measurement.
{"defect": "F in place of O", "place": "9.1 Å from the electrode's outer plane at interface 1, in the amorphous SiO₂", "stack": "amorphous SiO₂ between Mo(110) electrodes with 1.8 more O per nm²", "series": ["F in place of O, in a stack of amorphous SiO₂ between Mo(110) electrodes with 1.8 more O per nm², by its depth", "Impurities in place of O in the middle of the oxide, in a stack of amorphous SiO₂ between Mo(110) electrodes with 1.8 more O per nm², by the element", "F in place of O in the middle of the oxide, for amorphous SiO₂ between electrodes, by the electrode"], "model": "The clean cell has 210 atoms and an area of 112 Å², with sides of 10.3 and 10.9 Å. It repeats the electrode and the oxide with no vacuum, so it's a shorted capacitor with two interfaces, whose outer planes of metal are 19.5 Å apart. The electrode is 5 atomic planes of bcc Mo(110). It has r²SCAN's lattice. The oxide has 2 O atoms beyond its formula for each interface. The learned potential PET-MAD melted the oxide and cooled it over 19 ps to its bulk's density, with springs that kept the electrode whole, the silica fully bonded and the layers from mixing. r²SCAN took the lowest of 2 such stacks, tried 14 local disturbances on it (none of the last round lowered it by over 0.06 eV), and relaxed its atoms and period. It is one model, and a real interface has many structures. A barrier comes from a straight line through the oxide's inner potentials, extended towards the metal, though in a glass they can bend. ", "method": "Plane-wave PAW DFT, with waves that fade out about a cutoff of 510 eV and end at 561, a shifted 2×2×1 k-mesh and 0.2 eV of Gaussian smearing, extrapolated to none. The meta-GGA r²SCAN and the screened hybrid HSE06 each relaxed all the atoms, and the meta-GGA LAK is a single point on r²SCAN's structures. Each functional's last run had a search for lower electronic states, and a free spin unless a note says otherwise. A hybrid gives the oxide the widest gap of these, and is the least suited to the metal. The learned potential PET-MAD relaxed 14 starts at this site. r²SCAN relaxed 3 of the resulting forms, and then the lowest with its ions moved as for a higher and a lower charge. HSE06 began from r²SCAN's lowest, from any near rival of another charge, and with those moves if a level lay near the Fermi level. Before r²SCAN's lowest form was chosen, another learned potential relaxed 64 distortions of the best so far, and r²SCAN relaxed 3 of the new forms that it gave. The lattice is the clean stack's. Every formation energy includes r²SCAN's step to a 4×4×1 mesh, which is −0.03 eV. The oxide's band edges are its bulk's in the same functional, lined up by the potential at its inner atoms. A glass's lie in the tails of its bands. The cell is neutral, so any charge on the defect comes from the electrodes, whose Fermi level sets it. Every value is for this cell's 8.9 × 10¹³ defects per cm², with no correction to a lone defect. Inside the oxide that density favours smaller charges, lowers a positive defect's levels and raises a negative one's. No value has vibrations or temperature.", "known_errors": "Against 10 measured barriers for electrons, in stacks with stoichiometric interfaces, HSE06 was 1.34 eV off on average (42% of their size), mostly too low. That failed our check, as it did no better between like cases than predicting no change. Against 8 measured barriers for electrons, in stacks with oxidised interfaces, HSE06 was 0.80 eV off on average (25% of their size), mostly too low. That failed our check, as it did no better between like cases than predicting no change. A defect's shift of the barrier had the measured sign in 9 of 9 cases in HSE06, as a median over sites, though 7 of those medians were under 0.1 eV. No formation energy or size of a shift was checked. Where this model's barriers differ from a real gate's, a defect inside the oxide can take another charge there, and its energy differs by about its charge times that. In r²SCAN, doubling the cell's area (at one k-point) lowered the formation energies of charged defects inside the oxide by 0.07 to 0.21 eV in HfO₂ (four cases, averaging 3.5% of their mean size) and by 0.4 to 0.5 eV in SiO₂ (three, 23%). It moved two in amorphous Al₂O₃ by −0.1 and +0.7 eV, the second of which had rebuilt the small cell's glass, and two at an interface by up to 0.06 eV. A harder search, from other random starts, agreed within 0.02 eV in 22 of 23 sampled cases, and lowered one O vacancy in a glass by 1.4 eV (23%). Both used only PET-MAD. Further starts from another learned potential lowered 5 of 50 cases by over 0.1 eV, by a median of 0.4 eV (19%) and up to 4.8, and the method says whether this case had those. No search annealed, so a lower form can still be missed, above all in a glass.", "notes": ["In r²SCAN the bonding also changed over 5 Å from the defect (Mo7–O154 and Mo11–O122), which is particular to this model, and the bands' shifts include that dipole.", "In HSE06 charge 0 is as low, within 0.01 eV.", "In LAK charge +1 is only 0.27 eV higher, and may well be the lower for a lone defect.", "In r²SCAN charge +1 is only 0.11 eV higher, and may well be the lower for a lone defect.", "By a continuum model that is good to about a factor of two, with a charge of +1 its periodic copies raise the formation energy by roughly 0.3 eV, against a lone defect's between the same electrodes."], "conventions": "A formation energy exchanges atoms with F₂ molecules and O₂ molecules. Edges and peaks count from the Fermi level, and the near atoms' places from the defect, with z rising through the oxide from interface 1 to 2. The barrier runs from the Fermi level to the oxide's conduction edge, and HSE06's is for its own relaxed stack. The bands' shift fades towards a far electrode because the two are shorted. A peak is one in the density of Kohn–Sham states on the oxide's atoms near the defect, between −5 and +2.8 eV, and isn't a charge transition level. An orbital of both spins that lay wholly on those atoms would count as two states. The defect's charge state counts from the clean site, and is inferred from the count of electrons, the spin and the electrode's gain of Bader electrons, where those agree. Other charge states are given if they were found within 0.7 eV in r²SCAN, or 0.35 in HSE06. The electrode's gain is a tenth to four fifths of the charge, since the oxide's polarisation offsets part of it, and its outer layer can take part.", "the_site_in_the_clean_stack_in_r²SCAN": [{"atom": "O148", "bonds_angstrom": ["Si 1.60", "Si 1.61"], "bader_charge": -1.68}], "formation_energy_eV": {"HSE06": 2.32, "LAK": 2.06, "r²SCAN": 2.21}, "inferred_charge_state": {"HSE06": "+1", "LAK": "0", "r²SCAN": "0"}, "other_charge_states_found_eV_higher": {"HSE06": {"0": 0.01}, "LAK": {"+1": 0.27}, "r²SCAN": {"+1": 0.11}}, "electron_barrier_of_the_clean_interface_eV": {"HSE06": 2.97, "LAK": 2.46, "r²SCAN": 2.7}, "agreement_of_the_functionals": {"formation_energy": "the same sign in all, with a spread of 0.26 eV, or 12% of its mean size"}, "relaxed_structure": {"HSE06": {"bonds_angstrom": {"F211": {"Si140": 1.72, "Si151": 1.78}}, "largest_move_of_a_host_atom_angstrom": {"within 5 Å": 0.36, "beyond": 0.18}, "near_atoms_angstrom": {"F211": [0.0, 0.0, 0.0], "Si140": [1.1, -1.02, 0.85], "Si151": [-0.67, 1.63, -0.25], "O205": [2.27, -0.93, -0.22], "O100": [-1.38, 1.68, 1.19], "O147": [-1.59, 1.42, -1.51], "O126": [1.33, -0.27, 2.23], "O196": [0.42, -2.45, 0.87], "O97": [0.54, 2.56, -0.71], "O198": [-2.56, -0.57, 2.18], "Si84": [-2.51, 1.05, 2.25], "Si171": [-3.1, 0.97, -1.93], "O99": [-3.77, 0.53, -0.52], "O194": [1.99, 1.81, -2.8], "Si109": [1.12, 3.05, -2.22], "Si123": [3.84, -0.98, 0.18], "O120": [-2.85, -0.25, -2.91]}}, "r²SCAN": {"bonds_angstrom": {"F211": {"Si140": 1.57}}, "new_bonds_between_host_atoms_angstrom": {"Mo7–O154": 2.26, "Mo11–O122": 2.46}, "largest_move_of_a_host_atom_angstrom": {"within 5 Å": 1.05, "beyond": 0.62}}}, "other_minima_without_the_electronic_search": {"r²SCAN": [{"eV_higher": 0.11, "bonded_to": "two Si"}, {"eV_higher": 0.21, "bonded_to": "one Si", "spin_in_the_oxide_muB": 1.0}, {"eV_higher": 0.69, "bonded_to": "one Si"}]}, "electrons": {"HSE06": {"oxide_edges_nearest_the_defect_in_the_clean_stack_eV": {"valence": -4.59, "conduction": 2.88}, "those_edges_as_the_layer_of_defects_shifts_them_eV": {"valence": -5.85, "conduction": 1.62}, "peaks_that_it_adds_in_that_gap": "none found", "bader_electrons_gained_by_the_electrode": 0.39, "bader_charges": {"F211": -0.9, "Si140": 3.34, "Si151": 3.33}, "their_changes_from_the_clean_stack": {"Si140": -0.01, "Si151": -0.01}, "spin_on_the_near_atoms_muB": 0.0, "shift_of_the_oxide's_bands_eV_by_distance_from_that_interface": {"4 Å": -0.37, "6 Å": -1.0, "10 Å": -1.25, "13 Å": -0.84, "16 Å": -0.35}}, "LAK": {"oxide_edges_nearest_the_defect_in_the_clean_stack_eV": {"valence": -3.83, "conduction": 2.39}, "those_edges_as_the_layer_of_defects_shifts_them_eV": {"valence": -3.9, "conduction": 2.32}, "peaks_that_it_adds_in_that_gap": [{"eV": -1.1, "state": "filled", "states_on_the_near_atoms": 0.9, "mostly_on": ["Si151", "O100", "O97"]}, {"eV": 1.77, "state": "empty", "states_on_the_near_atoms": 0.7, "mostly_on": ["Si151", "O100", "O97"]}], "bader_electrons_gained_by_the_electrode": -0.03, "bader_charges": {"F211": -0.88, "Si140": 3.4}, "their_changes_from_the_clean_stack": {"Si140": 0.01}, "spin_on_the_near_atoms_muB": 0.87, "shift_of_the_oxide's_bands_eV_by_distance_from_that_interface": {"4 Å": -0.03, "6 Å": -0.03, "10 Å": -0.08, "13 Å": -0.07, "16 Å": -0.02}}, "r²SCAN": {"oxide_edges_nearest_the_defect_in_the_clean_stack_eV": {"valence": -3.72, "conduction": 2.64}, "those_edges_as_the_layer_of_defects_shifts_them_eV": {"valence": -3.8, "conduction": 2.57}, "peaks_that_it_adds_in_that_gap": [{"eV": -0.95, "state": "filled", "states_on_the_near_atoms": 0.9, "mostly_on": ["Si151", "O100", "O97"]}, {"eV": 1.69, "state": "empty", "states_on_the_near_atoms": 0.7, "mostly_on": ["Si151", "O100", "O97"]}], "bader_electrons_gained_by_the_electrode": -0.03, "bader_charges": {"F211": -0.87, "Si140": 3.37}, "their_changes_from_the_clean_stack": {"Si140": 0.01}, "spin_on_the_near_atoms_muB": 0.87, "shift_of_the_oxide's_bands_eV_by_distance_from_that_interface": {"4 Å": -0.03, "6 Å": -0.03, "10 Å": -0.08, "13 Å": -0.07, "16 Å": -0.02}}}, "run_times": ["search of the defect's forms with the learned potential PET-MAD (210 atoms): 165 s on 16 vCPUs (Intel Xeon).", "relaxation with r²SCAN, 10 runs (210 atoms): 91 to 1,115 s each on 16 vCPUs (AMD EPYC, Intel Xeon).", "single point with r²SCAN, 4 runs (210 atoms): 262 to 1,102 s each on 16 vCPUs (AMD EPYC, Intel Xeon).", "relaxations with a learned potential, and not DFT (210 atoms): 10 s on one shared H100.", "single point with r²SCAN (210 atoms): 494 s on 32 vCPUs (Intel Xeon).", "single point with HSE06, 4 runs (210 atoms): 163 to 191 s each on one H200.", "relaxation with HSE06 (210 atoms): 43 s on one H100.", "relaxation with HSE06, 3 runs (210 atoms): 45 to 56 s each on one H200.", "single point with LAK, 3 runs (210 atoms): 1,260 to 1,429 s each on 16 vCPUs (AMD EPYC, Intel Xeon)."]}